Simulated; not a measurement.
{"formula": "Sc3Co", "space_group": "P2_12_12_1", "property": "electric field gradients and quadrupole couplings", "method": {"name": "r²SCAN", "program": "dft", "known_error": "In our tests on 74 crystals, none a known magnet or with a U, 83 quadrupole couplings lay typically 10% from the measured ones, but small ones can be far off, and in four salts with nearly degenerate d orbitals Fe's Mössbauer splittings were mostly 1.6 to 3 times too large."}, "notes": ["The gradients are for atoms at rest. Vzz is the tensor's principal value of largest size. A coupling is the size of eQVzz/h, for the isotope's tabulated quadrupole moment Q (Stone, IAEA, INDC(NDS)-0833, 2021). A site's number counts its element's sites in the structure's order.", "The gradients are those of the magnetic state, whose order, uneven filling of the orbitals or slight distortion can give a site a gradient or an asymmetry that the structure's symmetry forbids. Where it makes a site's atoms differ, the largest is given. An NQR line leaves out the hyperfine field of that order, which would split it.", "The remaining notes are on the crystal's structure and ground state.", "r²SCAN puts the magnetic metals Cr, Fe and Co too low in energy beside many of their compounds, so one that has been made can seem unstable, most of all where that element is among its competing phases."], "caution": "Some of these results are doubtful; see the notes after them.", "values": {"sites": {"Sc1": {"Vzz_1e21_V_per_m2": -2.23, "asymmetry": 0.61, "Vzz_axis": "towards a neighbouring Co", "isotope": "45Sc", "quadrupole_coupling_size_MHz": 11.9, "highest_NQR_line_MHz": 2.44}, "Sc2": {"Vzz_1e21_V_per_m2": -3.56, "asymmetry": 0.68, "Vzz_axis": "at 86° to its shortest bond (to Co)", "isotope": "45Sc", "quadrupole_coupling_size_MHz": 19.0, "highest_NQR_line_MHz": 3.86}, "Sc3": {"Vzz_1e21_V_per_m2": -2.72, "asymmetry": 0.16, "Vzz_axis": "at 40° to its shortest bond (to Co)", "isotope": "45Sc", "quadrupole_coupling_size_MHz": 14.4, "highest_NQR_line_MHz": 3.09}, "Co": {"Vzz_1e21_V_per_m2": 5.95, "asymmetry": 0.53, "isotope": "59Co", "quadrupole_coupling_size_MHz": 60.4, "highest_NQR_line_MHz": 12.6}}}, "structure": {"cell": {"a": 5.852, "b": 6.361, "c": 8.658}, "sites": [["Sc", "4a", 0.0508, 0.187, 0.0628], ["Sc", "4a", 0.0915, 0.1731, 0.4334], ["Sc", "4a", 0.124, 0.4553, 0.7469], ["Co", "4a", 0.215, 0.8977, 0.2233]], "relaxed_in": "r²SCAN", "starting_structure": "a guess, made by putting other elements into another crystal's structure, and relaxing or resizing it with learned potentials"}, "ground_state": {"method": "r²SCAN", "program": "dft", "energy_above_hull_meV_per_atom": 17, "magnetic_order": "antiferromagnetic", "kind_of_order_is_decided_in_this_method": false}, "notes_on_the_results": {"notes": ["At Co, a coarser mesh of k-points may change the gradient by up to a quarter, or by 0.04 × 10²¹ V/m² where it is small.", "The remaining notes are on the crystal's structure and ground state.", "The magnetic order is undecided, since the lowest states are too close to rank with confidence. Only some starts reach its moments, and DFT often gives such a metal moments that the real one lacks, so this one's may not be real."]}, "run_times": {"this_property": ["r²SCAN single point with electric field gradients, 2 runs (16 atoms, spin-polarised): 3.6 min (280 k-points) and 13 min (560 k-points) on 16 vCPUs (Intel Xeon)."]}}